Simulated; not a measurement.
{"series": "A molecule parts over two of the surface's atoms (the etchant: HBr; the proton's relay: none; the surface: bare In₀.₅Ga₀.₅As(110); the atoms to which its halves are drawn: In and As; the earlier steps' gas: HBr)", "what_changes": "the number of earlier steps on that atom", "about": "These values are gathered from the members' own records, and the series may have further members that aren't given here. A pair of members is compared in the methods that have both. The methods disagree on it if two put it in opposite orders, each by more than any stated margin, and it's otherwise too close to tell if one is within that margin. Signs are counted likewise. A percentage is null where the mean size is within the margin. Agreement between methods doesn't show that they're right.", "quantities": [{"quantity": "the adsorption energy, in eV", "methods_and_checks": ["Plane-wave PAW DFT on slabs in VASP 6.6.1, with no zero-point terms. A learned potential proposed the structures, r²SCAN+rVV10 converged them, and any other method is a single point on those. This sort of step hasn't been checked against measurements. Where 17 saddles from the same search were set against experiments, mostly for small molecules on silicon and metals, r²SCAN+rVV10's energy from the gas was off by 0.38 eV on average (70% of their mean size), and too low in 16. These checks, and any counts of repeated searches, are from calculations in our DFT code, another code. The quickest 26 of 28 steps that were searched afresh in both codes had the same sort of outcome, though in one a search found only a part of the path. Their r²SCAN+rVV10 barriers and other energies differed by a mean 0.018 eV (under 2%), and by at most 0.05 eV but for two reaction energies (0.13 and 0.28 eV), whose searches probably found different products. The other 2 weren't compared. RPBE has no dispersion term, so can put a state that dispersion binds, as it does a large adsorbed molecule, far too high. The methods' agreement is therefore also counted without it."], "members": [{"member": "0", "note": "Its own record lists a doubt.", "r²SCAN+rVV10": -0.42, "HSE06-D3(BJ)": -0.49, "rev-vdW-DF2": -0.37, "RPBE": 0.05}, {"member": "1", "note": "Its own record lists a doubt. Its path starts after some of the surface's atoms have changed their bonds, whose barrier wasn't calculated.", "r²SCAN+rVV10": -0.77, "HSE06-D3(BJ)": -0.8, "rev-vdW-DF2": -0.71, "RPBE": -0.18}], "agreement": {"margin": 0.03, "all methods but RPBE": {"on_each_member's_sign": {"agree": 2, "disagree": 0}, "on_each_pair's_order": {"agree": 1, "disagree": 0}}, "all methods": {"on_each_member's_sign": {"agree": 1, "disagree": 1}, "on_each_pair's_order": {"agree": 1, "disagree": 0}}, "HSE06-D3(BJ) against r²SCAN+rVV10": {"on_each_member's_sign": {"agree": 2, "disagree": 0}, "on_each_pair's_order": {"agree": 1, "disagree": 0}, "mean_difference": -0.05, "mean_absolute_difference_as_percent_of_the_mean_size": 8.4, "mean_absolute_difference_in_changes_between_members_as_percent_of_their_mean_size": 11.4}, "rev-vdW-DF2 against r²SCAN+rVV10": {"on_each_member's_sign": {"agree": 2, "disagree": 0}, "on_each_pair's_order": {"agree": 1, "disagree": 0}, "mean_difference": 0.055, "mean_absolute_difference_as_percent_of_the_mean_size": 9.2, "mean_absolute_difference_in_changes_between_members_as_percent_of_their_mean_size": 2.9}, "RPBE against r²SCAN+rVV10": {"on_each_member's_sign": {"agree": 1, "disagree": 1}, "on_each_pair's_order": {"agree": 1, "disagree": 0}, "mean_difference": 0.53, "mean_absolute_difference_as_percent_of_the_mean_size": 89.1, "mean_absolute_difference_in_changes_between_members_as_percent_of_their_mean_size": 34.3}}}]}